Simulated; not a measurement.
{"material": "amorphous Ge₂₆Te₆₇Se₇", "family": "infrared chalcogenide glasses", "design": {"base": "Te", "second": "Ge", "second_percent": 26, "third": "Se", "third_percent": 7, "fourth": null, "fourth_percent": 0}, "nominal_atomic_percent": {"Ge": 26.0, "Se": 7.0, "Te": 67.0}, "method": "One cell of this glass, which learned potentials quenched from the melt and DFT then relaxed. One cell's values scatter about the glass's. The melts were cooled under a load, which was chosen to bring six trial glasses near their measured densities. So fast a quench leaves more disorder than a real glass has, and the composition may really crystallise or unmix. The cells were relaxed in r²SCAN+rVV10 at one k-point, without spin, first by VASP and then more tightly by our DFT code, which moved this cell's atoms by up to 0.05 Å. The density, the neighbours, the spectrum and HSE06's levels are our DFT code's, of the cells as it left them. The moduli, the formation energy and any dielectric constant are VASP's, of the cells as VASP had left them. A cell counts as relaxed if no force is over 0.15 eV/Å. A learned potential proposes how the ions follow a strain or a field, and directions in which it slides are pinned. That can leave one cell's modulus a fifth too high. The moduli are Voigt's averages, an upper bound. Neighbours are counted within 0.4 Å of the sum of their covalent radii but not across four-membered rings, and their means are over the atoms. The mean bond length averages each kind of bond's median. The formation energy is from the elements' crystals and molecules, whose runs had their own cutoff and k-meshes, with no correction. The electrons' responses are plain r²SCAN's. The spectrum is our DFT code's, of independent electrons on a 2×2×2 mesh, with the empty bands raised by HSE06's shift. Tauc's line is fitted where α is 100,000 to 400,000 per cm. The index is at 1550 nm, from that spectrum alone. The index leaves out the defects' absorption, below the Tauc gap or under 0.25 eV in r²SCAN. From that cut up to the foot of the range of Tauc's fit, or to 0.2 eV above the cut if that is higher, ε₂ is capped by a curve of Tauc's form, (1 − cut/E)², which is scaled to meet the spectrum there, so that ε₂ falls to zero with no step. That shape is a choice. The cut, and the share of ε₂ that the cap keeps, are the whole glass's. A nearly gapless cell's index can be a fifth from the others'. In plain r²SCAN this cell's gap is 0.31 eV at Γ, but 0.15 eV on the spectrum's mesh, so a gap at Γ overstates its band gap.", "check_against_measurements": {"summary": "Against measurements on chalcogenide films and glasses, this method's mean error, and its root-mean-square error in a change, were: density 3% low and 4% (32 cases, and 1 with no value); Young's modulus 14% low and 20% (32 cases); index 7% high and 11% (18 cases); dielectric constant κ 4% high and 24% (8 cases, and 2 with no value); Tauc gap 22% low and 29% (27 cases). Over amorphous materials of all sorts, they were 1% high and 2% for 50 bond lengths, and 1% high and 13% for 53 coordination numbers. Between like materials the Tauc gap did no better than predicting no change. There were too few cases to judge dielectric constant κ. No formation energy or thermal conductivity was compared. The check didn't have the cap on the spectrum, or our DFT code's relaxation, spectra and levels, so the errors with those are untested.", "properties": {"density": {"bar": "met", "least_change_taken_as_resolved": "10%"}, "Young's modulus": {"bar": "missed, with an error in a change of 20%, against a bar of 13% and 44% for predicting no change", "least_change_taken_as_resolved": "22%"}, "refractive index": {"bar": "missed, with an error in a change of 11%, against a bar of 3.5% and 22% for predicting no change", "least_change_taken_as_resolved": "13%"}, "mean bond length": {"bar": "missed, with an error in a change of 2.7% among films, against a bar of 2% and 22% for predicting no change", "least_change_taken_as_resolved": "4%"}, "mean coordination number": {"bar": "missed, with an error in a change of 13% (15% among films), against a bar of 10% and 69% for predicting no change", "least_change_taken_as_resolved": "17%"}}, "failed": {"Tauc gap, between like materials": "an error in a change of 29%, against a bar of 9% and 24% for predicting no change"}}, "atoms_in_the_cell": {"Ge": 26, "Se": 7, "Te": 67}, "density_g_per_cm3": 5.361, "youngs_modulus_gpa": null, "mean_coordination": 2.6, "mean_bond_length_angstrom": 2.651, "formation_energy_ev_per_atom": 0.037, "refractive_index": 4.311, "tauc_gap_ev": 0.546, "bulk_modulus_gpa": null, "shear_modulus_gpa": null, "hse06_gap_between_levels_at_gamma_ev": 0.501, "failures": ["It gave no response to a field. As VASP had left it, its Born charges missed their sum rule by over 0.1 e an atom, as a stalled run's can, and it is left out."], "structure_from_the_learned_potential": {"cubic_cell_side_angstrom": 14.929, "positions_angstrom": {"Ge": [[6.727, 12.609, 3.772], [0.04, 0.27, 10.756], [7.395, 8.118, 2.175], [6.691, 5.506, 11.423], [9.496, 10.75, 1.118], [1.791, 4.863, 8.094], [11.432, 8.052, 7.289], [13.888, 4.453, 1.328], [0.68, 12.395, 13.533], [0.491, 0.07, 2.316], [11.846, 8.566, 10.837], [8.404, 14.765, 10.054], [12.696, 10.024, 13.987], [5.775, 5.268, 8.158], [9.16, 14.782, 1.163], [5.547, 5.592, 14.803], [14.465, 7.639, 3.745], [10.857, 12.771, 4.123], [12.537, 14.674, 4.306], [8.548, 14.106, 6.539], [13.207, 11.055, 5.567], [11.755, 6.103, 5.779], [2.455, 3.418, 1.122], [12.055, 14.754, 8.216], [13.805, 3.185, 3.548], [3.482, 7.058, 10.466]], "Se": [[11.495, 6.776, 9.35], [13.426, 9.439, 7.471], [14.879, 14.233, 4.615], [2.318, 0.33, 11.472], [3.501, 4.721, 9.811], [7.209, 3.936, 9.717], [5.175, 4.261, 12.833]], "Te": [[14.268, 5.553, 5.331], [4.447, 10.925, 3.834], [12.446, 9.253, 3.775], [14.833, 6.902, 1.292], [14.509, 11.112, 0.606], [10.517, 4.461, 7.318], [6.317, 7.935, 14.022], [5.965, 2.664, 2.479], [5.065, 9.34, 1.518], [9.022, 14.83, 4.083], [4.281, 1.758, 0.358], [3.148, 9.761, 13.008], [4.714, 10.425, 8.842], [1.765, 8.599, 4.648], [8.926, 6.143, 12.645], [9.048, 8.967, 7.023], [5.524, 9.068, 5.852], [8.249, 6.019, 6.196], [10.074, 0.858, 13.809], [7.585, 4.545, 1.112], [12.669, 10.83, 9.83], [4.799, 3.203, 6.553], [0.446, 3.299, 14.409], [10.908, 8.698, 0.429], [0.108, 6.555, 9.051], [13.559, 7.956, 12.674], [7.723, 3.38, 4.992], [7.677, 2.154, 13.459], [5.773, 11.836, 10.988], [3.001, 13.255, 14.408], [0.891, 11.216, 5.053], [3.174, 14.329, 5.735], [7.908, 1.251, 7.926], [6.817, 13.451, 0.725], [11.056, 12.853, 1.293], [13.841, 14.274, 12.938], [2.485, 7.109, 12.835], [2.098, 8.538, 8.861], [3.551, 1.316, 9.463], [11.508, 4.535, 0.238], [3.125, 5.339, 5.893], [11.287, 11.658, 12.336], [5.426, 0.125, 4.362], [7.787, 11.366, 14.153], [1.533, 2.458, 3.446], [10.161, 4.024, 11.232], [8.586, 10.246, 3.486], [14.155, 2.698, 10.07], [10.691, 6.107, 3.367], [14.505, 13.776, 8.607], [12.711, 1.019, 1.999], [6.572, 0.158, 11.894], [6.049, 6.901, 4.261], [9.596, 9.373, 11.912], [6.89, 12.156, 6.51], [12.024, 1.524, 6.223], [3.422, 5.86, 1.382], [2.391, 12.634, 2.09], [12.522, 4.388, 12.578], [5.965, 7.807, 10.285], [10.597, 12.708, 7.454], [4.234, 13.867, 8.214], [8.317, 12.153, 9.795], [10.933, 0.537, 10.554], [0.46, 2.673, 7.595], [1.173, 10.934, 11.454], [10.145, 3.378, 3.478]]}}, "structure_relaxed_by_dft": {"cubic_cell_side_angstrom": 15.043, "positions_angstrom": {"Ge": [[6.555, 12.963, 3.855], [15.042, 0.337, 10.819], [6.311, 8.619, 1.934], [6.96, 5.521, 11.575], [9.571, 10.46, 0.983], [1.843, 4.917, 8.241], [11.681, 8.056, 7.325], [14.132, 4.395, 1.438], [0.611, 12.622, 13.584], [0.463, 0.148, 2.972], [11.957, 8.705, 10.81], [8.283, 14.911, 10.104], [12.88, 10.073, 13.94], [5.819, 5.36, 8.3], [9.218, 14.51, 1.191], [5.705, 5.418, 14.972], [14.607, 7.656, 3.723], [10.845, 12.835, 4.403], [12.539, 14.743, 4.507], [8.788, 14.422, 6.486], [13.179, 11.111, 5.517], [11.852, 6.14, 5.723], [2.62, 3.078, 1.097], [12.217, 0.073, 8.426], [13.987, 3.228, 3.724], [3.648, 7.153, 10.587]], "Se": [[11.665, 6.833, 9.414], [13.582, 9.539, 7.458], [14.878, 14.427, 5.136], [2.258, 0.47, 11.583], [3.647, 4.8, 9.899], [7.367, 4.044, 9.771], [5.365, 4.299, 12.893]], "Te": [[14.409, 5.527, 5.339], [4.367, 11.218, 4.183], [12.55, 9.234, 3.762], [14.973, 6.894, 1.277], [14.606, 11.2, 0.488], [10.318, 4.675, 7.259], [6.372, 7.924, 14.458], [6.231, 2.746, 2.695], [4.191, 10.173, 1.658], [9.16, 0.021, 3.969], [4.576, 1.659, 0.306], [3.284, 9.948, 12.973], [5.04, 10.285, 8.581], [1.58, 8.697, 4.981], [9.188, 6.101, 12.82], [9.338, 9.109, 7.218], [5.784, 9.013, 5.589], [8.414, 6.493, 6.299], [10.124, 0.555, 13.921], [7.792, 4.45, 1.129], [12.809, 10.96, 9.754], [4.973, 3.268, 6.686], [0.476, 3.007, 14.695], [11.156, 8.595, 0.166], [0.307, 6.723, 9.156], [13.786, 8.092, 12.532], [7.807, 3.571, 5.025], [7.779, 1.95, 13.566], [5.775, 11.875, 10.758], [2.568, 14.087, 14.592], [0.77, 11.356, 5.061], [3.146, 14.359, 5.913], [7.89, 1.321, 7.939], [6.877, 13.208, 0.857], [11.058, 12.574, 1.46], [13.768, 14.362, 12.907], [2.547, 7.313, 12.931], [2.428, 8.656, 8.861], [3.656, 1.286, 9.594], [11.768, 4.264, 0.317], [3.116, 5.231, 5.955], [11.512, 11.817, 12.35], [5.169, 0.183, 4.293], [7.848, 11.205, 14.197], [1.653, 2.474, 3.607], [10.424, 3.923, 11.542], [8.327, 9.755, 3.158], [14.102, 2.717, 10.112], [10.921, 6.09, 3.279], [14.675, 13.969, 8.682], [13.099, 0.68, 2.069], [6.535, 15.037, 12.075], [5.305, 7.017, 3.758], [9.698, 9.693, 11.811], [7.28, 12.299, 6.37], [11.994, 1.625, 6.272], [3.458, 5.57, 1.243], [1.997, 13.252, 2.1], [12.847, 4.182, 12.778], [6.194, 7.816, 10.579], [10.829, 13.041, 7.441], [4.29, 13.96, 8.384], [8.257, 12.3, 9.533], [10.78, 0.441, 10.846], [0.448, 2.788, 7.705], [1.352, 11.235, 11.493], [10.306, 3.393, 3.541]]}}, "structure_as_vasp_had_left_it": {"cubic_cell_side_angstrom": 15.055, "positions_angstrom": {"Ge": [[6.541, 12.966, 3.852], [15.054, 0.339, 10.835], [6.337, 8.629, 1.946], [6.96, 5.526, 11.591], [9.587, 10.478, 0.979], [1.844, 4.92, 8.25], [11.672, 8.059, 7.333], [14.143, 4.404, 1.431], [0.616, 12.63, 13.599], [0.472, 0.15, 2.97], [11.961, 8.712, 10.821], [8.289, 14.925, 10.1], [12.9, 10.079, 13.954], [5.837, 5.373, 8.308], [9.237, 14.527, 1.183], [5.708, 5.427, 14.994], [14.618, 7.662, 3.723], [10.867, 12.84, 4.41], [12.556, 14.756, 4.507], [8.793, 14.441, 6.48], [13.179, 11.122, 5.506], [11.86, 6.139, 5.731], [2.619, 3.092, 1.094], [12.216, 0.072, 8.43], [13.992, 3.231, 3.718], [3.644, 7.155, 10.603]], "Se": [[11.665, 6.833, 9.425], [13.574, 9.547, 7.455], [14.898, 14.44, 5.139], [2.26, 0.472, 11.598], [3.642, 4.801, 9.917], [7.373, 4.045, 9.79], [5.36, 4.307, 12.912]], "Te": [[14.424, 5.531, 5.342], [4.357, 11.226, 4.182], [12.553, 9.237, 3.753], [14.985, 6.908, 1.271], [14.627, 11.207, 0.497], [10.347, 4.655, 7.272], [6.387, 7.933, 14.478], [6.225, 2.735, 2.69], [4.202, 10.161, 1.658], [9.177, 0.025, 3.961], [4.574, 1.663, 0.302], [3.292, 9.962, 12.983], [5.041, 10.29, 8.583], [1.579, 8.707, 4.983], [9.192, 6.103, 12.839], [9.319, 9.097, 7.237], [5.805, 9.031, 5.607], [8.407, 6.456, 6.322], [10.137, 0.571, 13.928], [7.799, 4.444, 1.127], [12.819, 10.969, 9.761], [4.983, 3.264, 6.704], [0.48, 3.022, 14.693], [11.164, 8.603, 0.161], [0.3, 6.728, 9.165], [13.795, 8.091, 12.541], [7.81, 3.558, 5.032], [7.78, 1.956, 13.575], [5.781, 11.893, 10.759], [2.579, 14.1, 14.601], [0.763, 11.371, 5.057], [3.141, 14.37, 5.914], [7.9, 1.332, 7.937], [6.886, 13.232, 0.839], [11.083, 12.587, 1.452], [13.781, 14.373, 12.927], [2.551, 7.324, 12.955], [2.423, 8.66, 8.875], [3.651, 1.293, 9.599], [11.772, 4.27, 0.317], [3.127, 5.233, 5.963], [11.536, 11.833, 12.363], [5.18, 0.192, 4.312], [7.852, 11.21, 14.208], [1.655, 2.48, 3.609], [10.427, 3.927, 11.542], [8.354, 9.775, 3.163], [14.121, 2.725, 10.137], [10.92, 6.093, 3.287], [14.677, 13.979, 8.698], [13.116, 0.683, 2.064], [6.542, 15.048, 12.079], [5.35, 7.022, 3.783], [9.704, 9.713, 11.827], [7.288, 12.311, 6.363], [12.008, 1.63, 6.274], [3.464, 5.584, 1.264], [2.004, 13.259, 2.101], [12.853, 4.187, 12.786], [6.193, 7.825, 10.591], [10.833, 13.047, 7.443], [4.29, 13.975, 8.39], [8.271, 12.307, 9.537], [10.793, 0.45, 10.842], [0.44, 2.794, 7.712], [1.346, 11.24, 11.504], [10.316, 3.385, 3.542]]}}, "notes_on_the_results": {"why_null": "Values of youngs_modulus_gpa, bulk_modulus_gpa and shear_modulus_gpa that aren't known to be sound are left out."}, "run_times": ["melt and quench on a learned NEP in LAMMPS, and an anneal on PET-MAD-S 1.6, 6 runs (100 atoms): 643 to 1,117 s each on 4 vCPUs (AMD EPYC, Intel Xeon).", "r²SCAN+rVV10 relaxation in our DFT code, 6 runs (100 atoms): 93 to 262 s each on 8 vCPUs (AMD EPYC).", "r²SCAN optical spectrum and HSE06 levels in our DFT code, 6 runs (100 atoms): 157 to 225 s each on 16 vCPUs (AMD EPYC, Intel Xeon)."]}